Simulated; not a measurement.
{"property": "capture of carriers at a defect's level", "host": "bixbyite In₂O₃", "formula": "In2O3", "space_group": "Ia-3", "defect": "Zr on a site of In next to an interstitial O", "symbol": "Zr_In–O_i", "level": "(+1/0)", "lies_on": "site 2 of In's 2 kinds (6 O at a mean 2.19 Å in the crystal)", "series": ["Capture at the levels of Zr_In–O_i in bixbyite In₂O₃", "Capture at the (+1/0) level of Zr_In in bixbyite In₂O₃, alone and with a neighbouring defect", "Capture at the (+1/0) level of O_i in bixbyite In₂O₃, alone and with a neighbouring defect"], "method": "Every value is calculated by DFT, and not measured, in our plane-wave PAW DFT code. Each is under its method's name: the screened hybrid HSE06; DD-r²SCAN, which is r²SCAN with a share of 1/ε∞ = 0.232 of unscreened exact exchange; the middle-range hybrid HISS; or plain r²SCAN, whose gap is too narrow. The cell has 160 sites, on r²SCAN's lattice, with one mean-value k-point and smooth cutoffs centred on 510 eV (HSE06 and HISS) and 540 eV (DD-r²SCAN and r²SCAN). Each charge's start came from a search of many sites, shapes and spins in r²SCAN and HSE06, on an earlier build. HSE06 relaxed those starts. To find two states that a downhill path joins, one charge's structure is then given the other charge and relaxed. Each method relaxed both states at those spins, and followed each along the line through the minima, with closed shells kept unpolarised. Lower electronic states were searched for at both minima's structures, and not at the other points. The points take a looser SCF tolerance than the default, which moved a test's energy by under 0.2 meV. Where the carrier leaves its orbital on the defect, the difference of the two curves is extended as a straight line. Levels have Kumagai and Oba's correction (Phys. Rev. B 89, 195205), and count from that method's own band edges. The ions beyond the cell are added, as a second vibration that a point charge displaces, to the relaxation energies, Huang–Rhys factors, light, barriers and cross-sections. Cross-sections follow Alkauskas, Yan and Van de Walle (Phys. Rev. B 90, 075202), on each method's anharmonic curves. All take HSE06's electron–phonon coupling with the bands within 26 meV of the edge, uncorrected for the cell's charge, and a point charge's Sommerfeld factor at HSE06's harmonic mean mass. That analysis is by our own code. There is no spin–orbit coupling, dispersion term, vibrational entropy or narrowing of the gap by vibrations.", "lab_check": {"result": "This kind missed most of the marks that were set before it was compared with measurements. Only its levels passed. The figures are HSE06's, mostly for Si, Ge and GaN, and no gate oxide or silicon nitride was checked.", "levels": "Passed in HSE06 and DD-r²SCAN, and missed in the other two. 55 of 57 were found, and missed by 0.13 eV on average (10% of the gap), and by up to 0.67. DD-r²SCAN's missed by 0.13, HISS's by 0.18 and r²SCAN's by 0.28. Differences within a host missed by 0.14 eV, which is 90% of their mean size, though those over 0.2 eV had the right sign in 93% of pairs. The only three in oxides (Ga₂O₃ and ZnO) were all about 0.4 eV too shallow (34 to 71% of their depth). HSE06's gaps of GaN and AlN are 8% too narrow, and the other hybrids' 5 to 16% too wide. Oxides' gaps may be further off.", "relaxation_energies": "Missed. 20 were too large by 0.17 eV on average (53% of the measured mean), as an offset and not a factor, and the other hybrids' were larger still. In GaN about 0.07 eV of that comes from how the measured ones are defined. Changes within a host were good to 28%, and those over 0.1 eV had the right sign in 96% of pairs. Ten phonon energies were 37% too low, largely as they leave out the ions beyond the cell.", "light": "Missed. All 16 energies were too low, by 0.45 eV on average (17%; DD-r²SCAN's missed by 12% and HISS's by 11%) and by up to 1.3 in ZnO, though changes over 0.2 eV within a host all had the right sign. Ten widths in GaN were within 11% on average, but their order was unreliable.", "cross_sections": "Missed badly. 30 of 44 got a value. The 16 that release under three times their relaxation energy were off by a median factor of 10, and by up to 10⁵. The other 14 were off by a median factor of about 6,000, and by up to 10¹⁰ or more, nearly all too low, as were all 7 at attractive centres.", "barriers": "Missed. The cross-sections' own had a value for only 11, which missed by 0.02 eV on average, or as much as their size. Of the 16 classical barriers on the curves, 8 were under 0.1 eV, and the rest were 0.12 to 2.3 eV. So a high barrier or a small cross-section here doesn't show that the real capture is slow."}, "known_error": "A random sample, of 69 levels of 25 defects, was repeated in HSE06 in a cell about twice as large, at one k-point. In gaps over 2 eV the levels moved by 0.3% of the gap on average, the relaxation energies by 1.5% of their mean and the barriers by 5% of theirs. In narrower gaps those were 1.3%, 7% and 27%, the last mostly in a few cases. Cross-sections typically moved under twofold, but at worst by over 10⁵ (in Ge). By the later, fuller set of those repeats, about one in nine distances between the minima, and one in seven Huang–Rhys factors, moved by 10% or more. Searching 26 crossings in all coordinates changed their barriers by about 20% of their mean, and lowered 5 by over 0.1 eV. In a small cell, VASP's HSE06 repeated 172 sums of the two relaxation energies to 0.3% of their mean in the wider gaps, and to 0.5% in the narrower. In one more it ended in another electronic state, and was 55% higher. A barrier that rests on an extended curve is rough. Searching 61 defects again, with three times the random moves, found a lower state at 7 of their 183 stable charges (4%).", "definitions": "Q is the mass-weighted distance along the straight line from the higher charge's minimum (x = 0) to the lower's (x = 1). A charge's relaxation energy is its energy at the other's structure above its own minimum. Its phonon energy is from the cell's curvature along Q about that minimum, and its Huang–Rhys factor counts the phonons in its relaxation. A barrier on the curves is the least classical energy at which the two states meet, with the carrier at its band's edge. Tunnelling or a crossing off the line can make a real activation energy far lower, and a repulsive centre's field adds to it. Marcus's is (released − λ)²/4λ, for the mean relaxation energy λ, where the two are within twofold. A capture is inverted if it releases more than the final charge's relaxation energy. Light's energies are vertical ones, between the level and that band's edge. They're given where they lie in the gap and both charges keep the carrier on the defect, and don't show that it glows. A width is at half height, for a Gaussian. It takes one vibration along the line for all those in the cell, and so is narrower than they would give wherever soft and stiff ones both take part. A cross-section is for direct capture by many phonons alone, into one final structure, and is the coefficient over √(3kT/m), with the density-of-states mass. It leaves out capture through excited or hydrogen-like states, other vibrations, Auger capture and light, so a real one can be far larger. The carrier is taken to be in its band, though many oxides trap holes by themselves. A host's atom between the sites, with an empty site beside it, has sometimes just swung aside by about 1 Å, with its bonds whole. A small v is a vacancy.", "notes_with_values_in_HSE06_unless_they_name_another_method": ["In this host HSE06 traps a hole with no defect, about 0.12 eV from its band's edge. So a defect binds one only by as much as its level is deeper than that.", "Some of these results are doubtful; see the notes after them."], "band_gap_eV": {"HSE06": 2.6, "DD-r²SCAN": 3.52, "HISS": 3.55, "r²SCAN": 1.67}, "level_above_valence_band_eV": {"HSE06": 2.41, "DD-r²SCAN": 2.73, "HISS": 2.98, "r²SCAN": 1.4}, "distance_between_the_minima_u½Å": {"HSE06": 3.8, "DD-r²SCAN": 3.77, "HISS": 3.69, "r²SCAN": 4.14}, "longest_move_of_an_atom_Å": {"HSE06": 0.63, "DD-r²SCAN": 0.63, "HISS": 0.63, "r²SCAN": 0.66}, "part_of_each_relaxation_energy_from_ions_beyond_the_cell_eV": 0.22, "states": [{"charge": 1, "net_spin_μB": 0, "structure_in_HSE06": "One O lies between the sites, with 1 O at 1.44 Å, 1 Zr at 2.08 Å and 1 In at 2.13 Å. One Zr lies on a 6-fold site of In, with 7 O at 2.08 to 2.20 Å. Those two atoms are 2.08 Å apart. Of the host's other atoms, these have drawn apart: In–O from 2.21 to 2.98 Å.", "relaxation_energy_eV": {"HSE06": 2.68, "DD-r²SCAN": 2.81, "HISS": 3.24, "r²SCAN": 1.85}, "phonon_energy_meV": {"HSE06": 63, "DD-r²SCAN": 64, "HISS": 71, "r²SCAN": 54}, "Huang_Rhys_factor": {"HSE06": 42.0, "DD-r²SCAN": 43.0, "HISS": 46.0, "r²SCAN": 33.0}}, {"charge": 0, "net_spin_μB": 1, "structure_in_HSE06": "One O lies between the sites, with 1 Zr at 2.01 Å, 3 O at 2.09 to 2.53 Å and 2 In at 2.10 to 2.58 Å. One Zr lies on a 6-fold site of In, with 7 O at 2.01 to 2.23 Å. Those two atoms are 2.01 Å apart. Of the host's other atoms, these have drawn apart: In–O from 2.21 to 2.90 Å.", "relaxation_is_a_rough_one_from_an_extended_curve_in": "HSE06, DD-r²SCAN, HISS and r²SCAN", "relaxation_energy_eV": {"HSE06": 3.25, "DD-r²SCAN": 3.81, "HISS": 4.2, "r²SCAN": 2.74}, "phonon_energy_meV": {"HSE06": 37, "DD-r²SCAN": 38, "HISS": 39, "r²SCAN": 33}, "Huang_Rhys_factor": {"HSE06": 84.0, "DD-r²SCAN": 97.0, "HISS": 100.0, "r²SCAN": 80.0}}], "electron_capture": {"reaction": "Zr_In–O_i(+1) + e⁻ → Zr_In–O_i(0)", "centre": "attractive", "energy_released_eV": {"HSE06": 0.19, "DD-r²SCAN": 0.79, "HISS": 0.57, "r²SCAN": 0.27}, "barrier_rests_on_an_extended_curve_in": "HSE06 and r²SCAN", "Marcus's_barrier_eV": {"HSE06": 0.65, "DD-r²SCAN": 0.48, "HISS": 0.67, "r²SCAN": 0.44}, "doubts_on_the_cross_section": "An attractive centre often captures much faster through its hydrogen-like states.", "direct_multiphonon_cross_section_at_300_K_cm²": {"HSE06": "under 1e-24", "DD-r²SCAN": "under 1e-24", "HISS": "under 1e-24", "r²SCAN": "under 1e-24"}, "in_HSE06": {"coupling_eV_per_u½Å": 0.015, "coupling_taken_at": "Zr_In–O_i(0)", "Sommerfeld_factor_at_300_K": 7.3}}, "hole_capture": {"reaction": "Zr_In–O_i(0) + h⁺ → Zr_In–O_i(+1)", "centre": "neutral", "energy_released_eV": {"HSE06": 2.41, "DD-r²SCAN": 2.73, "HISS": 2.98, "r²SCAN": 1.4}, "barrier_on_the_curves_eV": {"HSE06": 0.02, "DD-r²SCAN": 0.0, "HISS": 0.01}, "Marcus's_barrier_eV": {"HSE06": 0.03, "DD-r²SCAN": 0.03, "HISS": 0.04, "r²SCAN": 0.09}, "doubts_on_the_cross_section": "In HSE06 and r²SCAN the curves cross close to the minimum at which the coupling was taken, where a coupling that is linear in the move vanishes, so the cross-section may be off tenfold or more, mostly by being too small.", "direct_multiphonon_cross_section_at_300_K_cm²": {"HSE06": 2.8e-15, "r²SCAN": 1.2e-15}, "in_HSE06": {"coupling_eV_per_u½Å": 0.098, "coupling_taken_at": "Zr_In–O_i(0)", "Sommerfeld_factor_at_300_K": 1.0, "coefficient_at_300_K_cm³_per_s": 1.4e-08, "cross_section_cm²": {"150 K": 3.3e-15, "450 K": 2.5e-15}, "its_activation_energy_near_300_K_eV": -0.01}}, "agreement_between_methods": {"the_level_lies": {"in the gap's upper half": "HSE06, DD-r²SCAN, HISS and r²SCAN"}, "the_lower_barrier_on_the_curves_is": {"the hole's": "HSE06, DD-r²SCAN, HISS and r²SCAN"}, "the_electron's_capture_is": {"not inverted": "HSE06, DD-r²SCAN, HISS and r²SCAN"}, "the_hole's_capture_is": {"not inverted": "HSE06, DD-r²SCAN, HISS and r²SCAN"}, "range_of_λ_among_the_hybrids_as_percent_of_its_mean": 23}, "atoms_in_HSE06": {"orbital_that_takes_the_carrier": "By Löwdin's projections at x = 0.5 and one k-point, which can make like atoms differ, it has 45% on O1 (mostly p) and 41% on O2 (mostly p), and 1% on the half of the atoms that is furthest from the defect.", "bonds_and_near_distances_that_change_most_Å_from_+1_to_0": ["In4–O1 3.296 → 2.585", "O1–O2 1.439 → 2.090", "In2–O2 2.298 → 2.191", "In3–O2 2.181 → 2.092", "O6–Zr1 2.147 → 2.229", "O4–Zr1 2.108 → 2.189"], "columns": "atom | place at x = 0, in Å from the defect's middle | move to x = 1, in Å | moments at x = 0 and 1, in μB | Bader charges likewise", "nearest_atoms": ["Zr1 | -0.12 -0.78 0.69 | 0.02 0.09 -0.10 | 0.00 -0.01 | 2.70 2.71", "O1 | 0.12 0.78 -0.69 | -0.53 -0.20 -0.27 | 0.00 0.54 | -0.69 -0.97", "O2 | 1.34 0.66 0.08 | 0.07 -0.01 0.01 | 0.00 0.38 | -0.73 -1.10", "O3 | -1.12 0.80 1.64 | 0.01 0.04 0.02 | 0.00 0.00 | -1.34 -1.34", "O4 | -1.24 -1.92 2.06 | 0.01 0.03 -0.03 | 0.00 0.00 | -1.35 -1.35", "O5 | -1.61 -1.47 -0.64 | -0.05 -0.09 -0.01 | 0.00 0.02 | -1.33 -1.32", "In1 | 0.22 2.38 -2.08 | 0.01 -0.10 0.08 | 0.00 0.00 | 1.99 1.99", "O6 | 1.47 -1.45 1.96 | 0.01 0.01 0.00 | 0.00 0.00 | -1.34 -1.34", "O7 | 1.12 -1.87 -0.76 | 0.00 -0.06 0.00 | 0.00 0.00 | -1.34 -1.35", "O8 | 1.55 0.84 -3.04 | 0.00 -0.01 -0.01 | 0.00 0.00 | -1.31 -1.31", "O9 | -1.26 1.27 -3.10 | -0.01 0.06 -0.11 | 0.00 0.02 | -1.30 -1.29", "In2 | 2.56 -0.34 -1.59 | -0.04 0.02 0.05 | 0.00 0.00 | 1.98 1.98", "In3 | 2.62 2.33 0.65 | -0.03 -0.06 0.02 | 0.00 0.01 | 1.99 1.99", "In4 | -2.56 -0.32 -2.25 | 0.08 0.04 0.02 | 0.00 0.01 | 1.98 1.99"]}, "curves_in_HSE06": {"columns": "x | Q in u½Å | the cell's energy in eV above its own minimum, of Zr_In–O_i(+1) | of Zr_In–O_i(0). Brackets mark a point that the curve leaves out, as one charge's electrons are changing their state there or before it, and a dash one that wasn't obtained.", "points": ["-0.49 | -1.84 | 2.653 | (3.332)", "-0.38 | -1.45 | 1.445 | (2.128)", "-0.27 | -1.02 | 0.637 | (1.324)", "-0.16 | -0.62 | 0.212 | (0.903)", "0.00 | 0.00 | 0.000 | (0.696)", "0.17 | 0.63 | 0.158 | (0.859)", "0.33 | 1.27 | 0.537 | (1.236)", "0.50 | 1.90 | 1.030 | 0.763", "0.67 | 2.53 | 1.553 | 0.309", "0.83 | 3.17 | 2.042 | 0.071", "1.00 | 3.80 | 2.459 | 0.000", "1.23 | 4.67 | 2.916 | 0.114", "1.54 | 5.84 | (3.453) | 0.558", "1.89 | 7.19 | (4.190) | 1.337", "2.21 | 8.38 | – | 3.319"]}, "host_crystal": {"primitive_cell_Å": ["5.0785 5.0785 5.0785", "5.0785 -5.0785 -5.0785", "-5.0785 5.0785 -5.0785"], "supercell_matrix": [[-1, 1, 0], [-1, -1, -2], [-1, -2, -1]], "nearest_image_Å": 14.4, "means_over_directions_in_r²SCAN": {"optical_permittivity": 4.31, "static_permittivity": 10.5, "mean_longitudinal_optical_phonon_meV": 70}, "masses_of_one_band_and_valley_in_HSE06": {"electron": {"density_of_states": 0.22, "harmonic_mean": 0.22}, "hole": {"density_of_states": 5.0, "harmonic_mean": 4.4}}}, "notes_on_the_results": {"notes_with_values_in_HSE06_unless_they_name_another_method": ["At the other charge's structure Zr_In–O_i(+1) has a lower electronic state than the one whose values are given: by 0.13 eV in HSE06 (net spin 0 μB), 0.34 eV in DD-r²SCAN (net spin 0 μB), 0.44 eV in HISS (net spin 0 μB) and 0.12 eV in r²SCAN (net spin 0 μB).", "Zr_In–O_i(0) is never the lowest charge (a negative U), by at least 0.34 eV: +1 and -1 are equal at 2.07 eV from the valence band's edge.", "In HSE06, DD-r²SCAN, HISS and r²SCAN an atom moves by over 0.6 Å, so one straight vibration describes the change only roughly."]}, "run_times": ["HSE06 relaxation and search for lower electronic states in our DFT code, 3 runs (161 atoms): 23 to 29 s each on one H100.", "HSE06 in our DFT code: both charges' relaxations, the points of both curves, and the searches for lower electronic states (161 atoms): 265 s on one H100.", "HSE06 relaxation of the perfect supercell, and band edges in the primitive cell, in our DFT code (160 atoms): 18 s on one H200.", "HSE06 electron–phonon couplings with the band edges in our DFT code (161 atoms): 171 s on one H100.", "DD-r²SCAN in our DFT code: both charges' relaxations, the points of both curves, and the searches for lower electronic states (161 atoms): 387 s on one H100.", "DD-r²SCAN relaxation of the perfect supercell, and band edges in the primitive cell, in our DFT code (160 atoms): 17 s on one H100.", "HISS in our DFT code: both charges' relaxations, the points of both curves, and the searches for lower electronic states (161 atoms): 383 s on one H100.", "HISS relaxation of the perfect supercell, and band edges in the primitive cell, in our DFT code (160 atoms): 38 s on one H200.", "r²SCAN in our DFT code: both charges' relaxations, the points of both curves, and the searches for lower electronic states (161 atoms): 1,493 s on 32 vCPUs (AMD EPYC 9755).", "r²SCAN relaxation of the perfect supercell, and band edges in the primitive cell, in our DFT code (160 atoms): 28 s on 32 vCPUs (AMD EPYC)."]}